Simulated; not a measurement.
{"formula": "Tl2CeBiS4", "space_group": "P2/m", "property": "orbital make-up of the electronic states", "method": {"name": "r²SCAN+rVV10, with Löwdin's projections of the states", "program": "our DFT code", "known_error": "In our tests on 61 crystals, our DFT code and VASP agreed within 0.05 eV on a centre and 1 point on a share nine times in ten, but another choice of orbitals often changes a share by 10 to 60% of itself, and typically moves a centre by 0.1 eV, or by 0.3 for an early metal's d and 0.7 for a metal's p."}, "notes": ["Our DFT code projects the states on free atoms' orbitals, made orthogonal by Löwdin's method, and our own script averages over energy, so counts and shares are approximate.", "A shell's centre is the mean energy of the middle 80% of its filled states, over all its element's atoms, and its marks are the means around their 10% and 90% points. Its count includes its share of the bonds, so a formally empty shell has one too.", "Energies are from the valence-band top, and states are counted down to −12 eV, or −17 for Tl 6s, Tl 6p, Ce 5d, Bi 6s, Bi 6p and S 3p. A shell may have gaps between its marks, so its centre is a mean and needn't be a level. Weight in a distant band can pull a mark far out, and the centre too.", "The shares of the highest filled and the lowest empty state are means over any states that are degenerate with them. Those within 0.3 eV can differ, since a flatter band nearby can outweigh that state.", "The rest of the states lies in shells that aren't named, such as most elements' outer s, or in no orbital, as between the atoms. Most metals' empty p shells aren't projected on, so their neighbours' counts and shares take in part of that weight.", "The d shell of Ce is wide enough to take in part of the neighbours' states, so its weight in the filled states can be too high.", "These states are calculated without spin–orbit coupling, which would split Bi 6p, Ce 4f and Tl 6p, and could mix or swap the make-up of the band edges.", "The remaining notes are on the crystal's structure and ground state.", "r²SCAN leaves the 4f electron of trivalent Ce at the Fermi level, which can make an insulator a metal. A partly filled 4f shell has several states in r²SCAN, and a calculation can end in one that is up to 0.1 eV per atom above the lowest.", "Beside the open 4f shell of trivalent Ce, Eu or Yb, the gap in r²SCAN+rVV10 usually opens at the 4f levels, and was 4 to 8 times too narrow in our tests on five oxides.", "With spin–orbit coupling a gap in r²SCAN+rVV10 is usually too narrow, so it needn't be nearer the real one than the gap without.", "r²SCAN+rVV10 can choose the wrong magnetic order, or give one to a crystal that really has none."], "structure": {"cell": {"a": 7.178, "b": 4.148, "c": 7.753, "beta": 107.99}, "sites": [["Tl", "1a", 0, 0, 0], ["Tl", "1e", 0.5, 0.5, 0], ["Ce", "1f", 0, 0.5, 0.5], ["Bi", "1g", 0.5, 0, 0.5], ["S", "2m", 0.2374, 0, 0.7084], ["S", "2n", 0.2642, 0.5, 0.2901]], "relaxed_in": "r²SCAN+rVV10", "starting_structure": "a calculated one from the Alexandria database"}, "values": {"filled_shells": {"Tl 6s": {"electrons_per_atom": 1.9, "centre_eV": -5.37, "lower_mark_eV": -6.8, "upper_mark_eV": -1.9}, "Tl 6p": {"electrons_per_atom": 0.9, "centre_eV": null, "lower_mark_eV": null, "upper_mark_eV": -2.6}, "Ce 5d": {"electrons_per_atom": 1.7, "centre_eV": null, "lower_mark_eV": null, "upper_mark_eV": -2.1}, "Ce 4f": {"electrons_per_atom": 1.2, "centre_eV": -0.3, "lower_mark_eV": -2.5, "upper_mark_eV": 0.0}, "Bi 6s": {"electrons_per_atom": 2.0, "centre_eV": -11.14, "lower_mark_eV": -14.4, "upper_mark_eV": -4.0}, "Bi 6p": {"electrons_per_atom": 2.1, "centre_eV": null, "lower_mark_eV": null, "upper_mark_eV": -3.4}, "S 3p": {"electrons_per_atom": 4.6, "centre_eV": -3.28, "lower_mark_eV": -5.5, "upper_mark_eV": -2.0}}, "shares_within_0.3_eV_of_the_valence_band_top_percent": {"Ce 4f": 98, "Tl 6p": 1, "Bi 6p": 1, "the rest": 1}, "shares_within_0.3_eV_of_the_conduction_band_bottom_percent": {"Tl 6p": 36, "Bi 6p": 27, "Ce 4f": 12, "S 3p": 8, "Ce 5d": 1, "Tl 6s": 1, "the rest": 15}, "shares_of_the_highest_filled_state_percent": {"Ce 4f": 99}, "shares_of_the_lowest_empty_state_percent": {"Bi 6p": 27, "Tl 6p": 26, "Ce 4f": 26, "S 3p": 7, "the rest": 14}}, "ground_state": {"method": "r²SCAN+rVV10", "program": "our DFT code", "energy_above_hull_meV_per_atom": 2, "magnetic_order": "antiferromagnetic"}, "notes_on_the_results": {"notes": ["Part of Tl 6p lies far down, among the s bands, which pull its lower mark down to −13.4 eV, and can pull its centre too, which comes out at −5.44 eV, so neither is given as a value.", "Part of Ce 5d lies far down, among the s bands, which pull its lower mark down to −13.2 eV, and can pull its centre too, which comes out at −4.74 eV, so neither is given as a value.", "Part of Bi 6p lies far down, among the s bands, which pull its lower mark down to −12.3 eV, and can pull its centre too, which comes out at −5.32 eV, so neither is given as a value."]}, "run_times": {"this_property": ["Our DFT code, r²SCAN+rVV10 single point with density of states (16 atoms, 80 k-points, 8×8×8 k-mesh for the density of states, spin-polarised): 2.7 min on 16 vCPUs (Intel Xeon)."]}}